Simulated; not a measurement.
{"formula": "Cr2Co3Ni3", "space_group": "Pmmm", "property": "relaxed structure and formation energy", "method": {"name": "r²SCAN", "program": "dft", "known_error": "On magnetic metals in our tests, it missed measured formation enthalpies by 0.08 eV per atom and volumes by 2% on average. Its competing phases and elements may have used any of our builds. Put on one zero, their energies agreed within 0.13 meV per atom in nine of ten, but about one magnetic run in fifty ended in another state."}, "notes": ["A learned potential took the relaxation's first steps, and DFT finished it. No distortion of lower symmetry was looked for, except any that an order of spins or orbitals brings, so the crystal may be unstable against one.", "The hull is built from a list of measured and predicted phases of these elements, in the same method. Most of those were relaxed by a learned potential and then loosely by DFT, which in a few left the potential's cell as it was.", "In our tests the cohesive energies of 22 transition metals missed by 0.4 eV per atom on average, and a compound carries its elements' errors in proportion.", "The states at the Fermi level are averaged over about 0.1 eV.", "A label such as Co1 counts that element's sites, in the structure's order.", "The formation energy is relative to antiferromagnetic bcc Cr, ferromagnetic fcc Co (lower in r²SCAN than its usual form) and ferromagnetic fcc Ni.", "Our list of phases has no other structure of this formula, so none was compared.", "r²SCAN puts the magnetic metals Cr, Fe and Co too low in energy beside many of their compounds, so one that has been made can seem unstable, most of all where that element is among its competing phases. In our tests, the formation energies of CoSb, Co₂P, Zr₂Co, HfCo₂, FeGe, FeSi and Cr₃Si lay about 0.1 to 0.2 eV per atom above measured ones, but those of Pt's alloys with Cr or Fe (CrPt₃, FePt, FePt₃ and Fe₃Pt) lay about as far below.", "r²SCAN can give a metal moments that are too large, or that the real one lacks, and can choose the wrong order."], "structure": {"cell": {"a": 3.51, "b": 3.528, "c": 7.146}, "sites": [["Cr", "2q", 0, 0, 0.253], ["Co", "1b", 0.5, 0, 0], ["Co", "1d", 0.5, 0, 0.5], ["Co", "1e", 0, 0.5, 0], ["Ni", "1g", 0, 0.5, 0.5], ["Ni", "2t", 0.5, 0.5, 0.2494]], "relaxed_in": "r²SCAN", "before_relaxation": {"source": "a calculated one from the Alexandria database", "space_group": "Pmmm", "cell": {"a": 3.53, "b": 3.566, "c": 7.027}, "sites": [["Cr", "2q", 0, 0, 0.2494], ["Co", "1b", 0.5, 0, 0], ["Co", "1d", 0.5, 0, 0.5], ["Co", "1e", 0, 0.5, 0], ["Ni", "1g", 0, 0.5, 0.5], ["Ni", "2t", 0.5, 0.5, 0.2473]]}}, "values": {"formation_energy_eV_per_atom": 0.096, "energy_above_hull_meV_per_atom": 114, "cohesive_energy_eV_per_atom": 4.29, "band_gap_eV": 0.0, "states_at_fermi_level_per_eV_per_atom": 0.8, "unenhanced_sommerfeld_coefficient_mJ_per_K2_per_mol_of_atoms": 1.87, "density_g_per_cm3": 8.57, "volume_Å3_per_atom": 11.06, "magnetic_order": "ferrimagnetic", "kind_of_order_is_decided_in_this_method": true, "net_moment_μB_per_formula_unit": 1.3, "dimensions_of_bonding": 3, "is_polar": false, "nearest_neighbours_Å": {"Co–Co": 2.49, "Co–Ni": 2.49, "Cr–Ni": 2.49}, "neighbours": {"Cr": "6 Ni (4 at 2.49 and 2 at 2.50 Å) and 6 Co (2 at 2.49, 2 at 2.52 and 2 at 2.53 Å) [cuboctahedron]", "Co1": "4 Co at 2.49 Å, 4 Ni at 2.51 Å and 4 Cr at 2.52 Å [cuboctahedron]", "Co2": "8 Ni (4 at 2.49 and 4 at 2.51 Å) and 4 Cr at 2.49 Å [cuboctahedron]", "Co3": "4 Co at 2.49 Å, 4 Ni at 2.50 Å and 4 Cr at 2.53 Å [cuboctahedron]", "Ni1": "4 Co at 2.49 Å, 4 Cr at 2.50 Å and 4 Ni at 2.51 Å [cuboctahedron]", "Ni2": "4 Cr at 2.49 Å, 6 Co (2 at 2.50 and 4 at 2.51 Å) and 2 Ni at 2.51 Å [cuboctahedron]"}, "shortest_distances_of_other_pairs_Å": {"Cr–Cr": 3.51}, "lowest_mixture_of_other_formulas": [{"formula": "CoNi", "space_group": "Pmma", "share_of_atoms": 0.75, "formation_energy_eV_per_atom": -0.024, "structure_is_from": "our own calculations"}, {"formula": "Cr", "share_of_atoms": 0.25}], "energy_above_that_mixture_meV_per_atom": 114}, "run_times": {"relaxation_and_ground_state": ["The learned potential PET-OMat, first guess at the structure, which DFT may not use (8 atoms): 9 s on 4 vCPUs (AMD EPYC).", "r²SCAN single point, 18 runs (8 atoms): from 10 s (512 k-points, light settings) to 79 s (512 k-points, spin-polarised, light settings) on 4 vCPUs (AMD EPYC), summing to 8.3 min.", "r²SCAN single point, 17 runs (spin-polarised): from 12 s to 37 s (both of those: 16 atoms, 256 k-points, light settings) on 16 vCPUs (AMD EPYC), summing to 6.6 min.", "r²SCAN relaxation, 2 runs (8 atoms, spin-polarised): 3.9 min (1,000 k-points, 6 steps) and 4.0 min (448 k-points, 7 steps) on 16 vCPUs (AMD EPYC).", "r²SCAN single point (8 atoms, 512 k-points, spin-polarised, light settings): 1.7 min on 4 vCPUs (AMD EPYC).", "r²SCAN single point, 2 runs (8 atoms, 1,000 k-points, spin-polarised): 49 to 85 s each on 16 vCPUs (AMD EPYC).", "r²SCAN relaxation, 4 runs (spin-polarised): from 14 s (8 atoms, 448 k-points, 6 steps) to 42 s (16 atoms, 216 k-points, 6 steps) on 16 vCPUs (AMD EPYC), summing to 93 s.", "r²SCAN single point with band energies (8 atoms, 968 k-points, bands at 412 k-points, spin-polarised): 23 s on 16 vCPUs (AMD EPYC).", "Together these used 5.7 vCPU-hours."]}}